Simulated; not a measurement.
{"film": "amorphous In–Ga–Zn oxide (In:Ga:Zn = 3:1:1)", "defect": "an oxygen vacancy", "method": "Plane-wave PAW DFT in VASP 6.6.1, with the potentials In_d, Ga_d_GW, Zn, O and H, at 450 eV, in a periodic amorphous cell of about 72 metal atoms, made self-consistent at the one k-point (¼, ¼, ¼). Each run begins with a rough one in PBEsol, which in a charged cell gives a BRMIX warning, as it starts from neutral atoms. Every run is a single point at a structure that r²SCAN relaxed in our DFT code, in a cell that a learned potential had quenched. A defect's structure is a minimum from a search about one site. It needn't be the lowest there, nor its charge the stable one. The cell has one defect for about 100 O, and a uniform background cancels any charge. Its O are matched to the perfect film's by the least movement, which also names any vacant site, and a distance from the defect is from the nearest of that site and its H. r²SCAN and LAK are meta-GGAs, and HSE06 is a screened hybrid. A shift is a core electron's binding energy, as XPS sees it, less its element's mean in the perfect cell. An initial-state shift has no hole, and is that of the depth of r²SCAN's 1s level, for the metals too. A shift with the hole comes from the cost in total energy of taking an electron from one atom's O 1s, In 3d, Ga 2p or Zn 2p shell and out of the cell, while the valence electrons relax, without spin, and the atoms and the other core electrons are held. That cost less the 1s level's depth is set against its mean over eight O, or two atoms of that metal, drawn at random from the perfect cell, and the difference is added to the initial-state shift. A defect's cell is aligned with the perfect one on the levels of the half of the atoms that lie furthest from the defect. The atoms described are any hydroxyl's O, the nearest metal to any H on metal and, where electrons are trapped, the nearby metal or pair of metals whose spheres gain most s electrons in r²SCAN. Beside an H, those must also match the metals that hold the electrons in our DFT code. If that leaves no O or no metal, the most changed one is added, which is that within 4 Å whose 1s level the defect moves most, up or down. In, Ga and Zn count as bonded to O within 2.65, 2.35 and 2.5 Å, and to H within 2.45, 2.2 and 2.25, and H to O within 1.3.", "film's_making": "The film is modelled by 8 cubic, periodic and stoichiometric cells of 168 atoms, with no surface and no hydrogen of their own. A learned potential cooled each from a melt, at 10 K/ps from 1,900 to 700 K, at no pressure. r²SCAN relaxed the cells to zero pressure, though a cube keeps a shear stress of about 1 GPa, and aged them: it put a vacancy (neutral, and +2) or a proton at each O, or a hydride beside each metal atom, relaxed, undid that and relaxed again, and kept any form that was over 0.04 eV lower with no O–O or metal–metal bond. A wider search can still find lower ones. A sputtered or ALD film isn't made so, and its structure may differ.", "known_errors": "An initial-state shift can have the wrong sign beside a defect: in our first 450 or so defects, r²SCAN's hole added 0.4 to 1.0 eV at a hydroxyl, and took 0.3 to 1.0 eV from a metal with trapped electrons, 0.2 ± 0.1 from a hydride's metal and 0.1 ± 0.2 from an O beside a vacancy. Beside a charged defect that was alone, with no free carriers, the shifts would be roughly 0.2 eV higher for each positive charge and lower for each negative one, which can be 100% of them, and that isn't added. The few drawn atoms leave the zero of the shifts with a hole unsure by about 0.04 eV, or 8% of a shift of 0.5 eV. In five defects' cells, a cutoff of 600 eV or four k-points moved r²SCAN's shifts by at most 0.01 eV, or 2% of their mean size. Between gases, such shifts were within about 5% of those of PySCF with all electrons, though each metal had only two or three gases. No larger cell was tried, and no second code has repeated a film.", "lab_check": "Against hydroxyls' measured O 1s shifts in eight crystalline hydroxides and oxyhydroxides, r²SCAN's were 14% (0.16 eV) off on average, mostly too small, which passes our bar of 25%. LAK's and HSE06's were 12% off. In amorphous InGaZnO₄, ZnGa₂O₄ and ZnAl₂O₄, seven separations of O 1s from a metal's line, less the same in that metal's own oxide, were 92% (0.23 eV) off in r²SCAN, which misses that bar, though the sources themselves scatter by 0.1 to 0.3 eV. The shifts of metal–metal bonds in GaSe and InSe had the right sign and were 33% too small, but are too few for a test. No shift at a vacancy or a hydride was checked.", "series": "XPS shifts: oxygen vacancies in amorphous In–Ga–Zn oxide (In:Ga:Zn = 3:1:1)", "cell": {"name": "cell 3, site 118", "atoms_with_no_defect": "In42 Ga14 Zn14 O98", "side_Å": 13.0, "film's_density_g/cm³": 6.27}, "charge": "0", "metals_about_the_vacant_site_in_the_perfect_film": "In2Zn2", "atoms_within_4_Å_of_the_defect_or_described_below,_by_their_numbers_in_this_cell,_xyz_in_Å": "the vacant site: 0.00 0.00 0.00; In 41: 1.08 -0.95 -0.83; Zn 59: 1.43 0.55 1.45; In 22: -2.09 0.47 -0.30; O 156: -0.52 -2.44 0.15; Zn 65: -0.77 -1.52 1.97; O 121: 0.80 -0.67 2.79; O 114: 2.56 -1.40 0.71; O 83: 0.69 2.92 -0.44; O 147: -2.44 -0.42 1.81; O 87: -1.93 2.19 1.02; O 129: 0.07 -1.73 -2.58; O 130: -2.51 -1.09 -1.58; Ga 46: -1.32 -2.49 -1.54; O 138: 0.88 2.25 2.25; Ga 42: -0.31 3.12 1.18; O 101: 2.91 -0.34 -1.80; O 92: 3.11 1.32 0.75; Ga 43: 0.32 2.76 -2.27; O 149: 1.14 1.38 -3.13; O 80: -1.46 2.38 -2.46; Ga 45: 2.52 2.89 -0.02", "about_this_form": ["In r²SCAN this form's highest filled level lies 0.3 to 0.7 eV under the conduction edge. ", "The perfect film here is a lower form of the cell, to which the search for this defect led, though the drawn atoms are the first form's."], "atoms": [{"line": "O 1s of atom 121", "is": "the most changed O within 4 Å", "neighbours_(and_how_many_O_each_metal_has)": "Zn at 1.92 Å (4 O), Zn at 1.94 Å (4 O), Zn at 1.96 Å (4 O), In at 2.17 Å (6 O)", "from_the_defect_Å": 2.98, "in_the_perfect_film": "Zn at 1.92 Å (4 O), Zn at 1.97 Å (5 O), Zn at 1.98 Å (5 O), In at 2.13 Å (6 O)", "moved_from_there_Å": 0.03, "initial-state_shift_in_r²SCAN_eV": 0.21, "of_which_the_change_from_the_perfect_film_eV": 0.32, "shift_with_the_hole_eV": {"r²SCAN": 0.17, "LAK": 0.09, "HSE06": 0.1}}, {"line": "In 3d of atom 41", "is": "a metal with a share of the trapped electrons", "neighbours": "O at 2.17, 2.17, 2.18 and 2.40 Å; nearest metal Zn at 2.75 Å", "from_the_defect_Å": 1.66, "in_the_perfect_film": "O at 2.13, 2.15, 2.15, 2.23, 2.23 and 2.35 Å; nearest metal Ga at 2.90 Å", "moved_from_there_Å": 0.63, "s_electrons_gained_in_r²SCAN": 0.14, "initial-state_shift_in_r²SCAN_eV": 0.46, "of_which_the_change_from_the_perfect_film_eV": 0.63, "shift_with_the_hole_eV": {"r²SCAN": -0.26, "LAK": -0.27, "HSE06": -0.32}}], "other_atoms_within_4_Å": {"columns": "the atom (and its neighbours), its distance from the defect in Å, its initial-state shift in r²SCAN, and the change in that from the perfect film, in eV", "rows": ["Zn 59 (4 O, was 5 O) 2.11 0.57 0.97", "In 22 (4 O, was 5 O) 2.16 0.80 0.42", "O 156 (In2GaZn) 2.50 0.33 0.20", "Zn 65 (4 O, was 5 O) 2.61 0.14 0.24", "O 114 (In4Zn) 3.00 -0.39 0.15", "O 83 (Ga3) 3.03 0.85 0.12", "O 147 (In2GaZn) 3.06 0.84 0.17", "O 87 (In3Ga) 3.09 0.80 0.11", "O 129 (In2GaZn) 3.11 0.26 0.05", "O 130 (InGaZn) 3.16 0.21 0.08", "Ga 46 (4 O) 3.21 0.19 0.05", "O 138 (InGaZn) 3.30 -0.06 0.14", "Ga 42 (4 O) 3.34 0.09 0.09", "O 101 (In2Ga) 3.44 -0.15 0.05", "O 92 (In2GaZn) 3.46 0.33 0.13", "Ga 43 (4 O) 3.59 0.16 0.06", "O 149 (Ga2Zn) 3.61 0.26 0.09", "O 80 (InGaZn) 3.72 0.37 -0.02", "Ga 45 (4 O) 3.83 0.19 0.09"]}, "initial-state_shifts_in_r²SCAN_of_the_cell's_97_O": {"mean_change_from_the_perfect_film_of_the_13_within_4_Å_eV": 0.12, "greatest_eV": {"here": 1.06, "at_the_same_sites_in_the_perfect_film": 0.98}, "number_over_+0.8_eV": {"here": 4, "at_the_same_sites_in_the_perfect_film": 2}}, "mean_seconds_for_one_hole_on_16_vCPUs,_with_the_last_two_starting_from_r²SCAN's_orbitals": {"the start in PBEsol": 356, "r²SCAN": 599, "LAK": 804, "HSE06": 3631}, "run_times": ["r²SCAN ground state, with core levels and field gradients, in VASP, 2 runs (167 to 168 atoms): 681 to 693 s each on 16 vCPUs (AMD EPYC).", "single points with a core hole in r²SCAN, then LAK, then HSE06, in VASP, 2 runs (167 atoms): 5,308 to 5,476 s each on 16 vCPUs (AMD EPYC).", "LAK ground state, with core levels and field gradients, in VASP (167 atoms): 821 s on 16 vCPUs (AMD EPYC).", "HSE06 ground state, with core levels and field gradients, in VASP (167 atoms): 3,441 s on 16 vCPUs (AMD EPYC)."]}